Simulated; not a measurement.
{"material": "Sc₅Si₃ on GaP(110)", "family": "metallic compounds on III–V and II–VI semiconductors", "design": {"semiconductor": "GaP", "face": "(110)", "contact": "Sc5Si3"}, "name": "Sc₅Si₃ on GaP(110)", "semiconductor": "GaP", "semiconductor_face": "(110)", "contact": "Sc5Si3", "contact_structure": "Mn₅Si₃ type", "contact_space_group": "P6_3/mcm", "spin": "none, so any magnetic order is left out", "terminating_element": null, "segregated_element": null, "method": "Periodic cells of alternating semiconductor and contact, each with two interfaces and its own orientation of the contact, which takes the strain. The learned potential PET-MAD chose each cell's endings and arrangement. Our DFT code then relaxed all but the semiconductor's middle in r²SCAN (PAW, 480 eV). A barrier joins r²SCAN's Fermi level to the bulk's HSE06 band edges through the electrostatic potential in that middle, with spin–orbit coupling in the valence edge. It and the interface energy are means of the cell's two interfaces. The interface energy is against the bulk semiconductor and the strained contact, whose strain energy is the learned potential's, at the chemical potentials given, which are in the middle of any range that is left free, and against the pure element for any added atoms. That with no reservoir has each cell at the potentials that favour it least, of those that the two crystals allow. A relaxation has settled once its forces are under 0.12 eV/Å and the next step promises under 0.03 eV, or once they are under 0.35 eV/Å and two steps have gained under 0.03 eV.", "check_against_measurements": {"summary": "This method failed its comparison with measurements on such contacts. Against 47 published barriers of cleanly laid contacts on III–V crystals, nearly all pure metals and two on an antimony-covered face, it was 0.30 eV off (root mean square), and 0.19 eV too low on average. The difference between two contacts on one crystal was 0.22 eV off, which is worse than the 0.17 eV of predicting none, though the difference between two semiconductors under one metal did beat that. These compounds, the ordered alloys and interface energies are unchecked. So these values are this method's, and aren't known to be a real contact's.", "properties": {}}, "notes": ["every interface is clean and at 0 K; the search lets the outer 3 to 4 Å of each crystal mix, which for a reactive metal can take up most or all of the contact, as that may be only 11 Å thick", "the search is short and can miss the lowest arrangement, and the barriers have no image lowering or band bending", "the k-mesh is shifted to leave out the zone's centre, so states at a band's very edge aren't sampled; a negative barrier means that the Fermi level lies in the band, and its size is rough", "VASP supplied the band edges' small steps from the k-mesh to the true extrema, and the spin–orbit shift"], "caution": "Some of these results are doubtful; see the notes after them.", "electron_barrier_eV": 1.03, "hole_barrier_eV": 1.21, "hse06_band_gap_eV": 2.23, "interface_energy_J_per_m2": -0.63, "interface_energy_with_no_reservoir_J_per_m2": 0.39, "values_are": "means over the cells", "cells_without_a_result": 0, "barrier_standard_error_eV": 0.14, "barrier_standard_error_is": "from the 0.14 eV by which such a contact's cells usually scatter", "chemical_potentials_against_the_elements_eV": {"Ga": -0.53, "P": -0.53, "Sc": -0.67, "Si": -1.11}, "cells": [{"contact_face": "(10-10)", "contact_strains_percent": [-2.3, -6.6], "area_angstrom2": 42.0, "formula": "Ga27P30Sc19Si8", "electron_barrier_eV": 1.03, "hole_barrier_eV": 1.21, "interface_energy_J_per_m2": -0.63, "k_mesh": [6, 4, 1], "largest_force_eV_per_angstrom": 0.104, "relaxation_settled": true, "thickest_mixed_layer_angstrom": 3.7, "contact_atoms": 27, "contact_atoms_over_3.6_angstrom_from_the_semiconductors": 8, "structure_from_the_learned_potential": {"lattice_angstrom": [[0.0, 5.45, 0.0], [-7.707, 0.0, 0.0], [2.445, -2.904, 39.325]], "species": ["Si", "Si", "Sc", "Ga", "Sc", "P", "P", "Sc", "Ga", "P", "Sc", "Sc", "P", "P", "P", "Ga", "Ga", "P", "Ga", "Ga", "P", "Ga", "Ga", "P", "P", "Ga", "P", "Ga", "P", "Ga", "P", "Ga", "P", "Ga", "P", "Ga", "P", "Ga", "P", "Ga", "P", "Ga", "P", "Ga", "P", "Ga", "P", "Ga", "P", "Ga", "P", "Ga", "P", "P", "P", "Ga", "Ga", "Ga", "Sc", "P", "Ga", "Sc", "P", "Sc", "P", "P", "Sc", "Ga", "Sc", "Sc", "Si", "Si", "Sc", "Sc", "Sc", "Sc", "Si", "Si", "Si", "Si", "Sc", "Sc", "Sc", "Sc"], "cartesian_positions_angstrom": [[-1.197, 1.805, -17.41], [-7.203, 5.213, -17.609], [-2.23, 4.535, -17.369], [-4.852, 0.367, -17.178], [-6.239, 2.7, -16.939], [-0.096, 4.395, -15.52], [-3.917, 4.399, -15.438], [-3.5, 1.767, -15.355], [-0.122, 1.367, -14.933], [-5.722, 1.751, -13.814], [-5.805, 4.524, -13.729], [-1.974, 4.466, -13.658], [-1.917, 1.644, -13.433], [-7.69, 4.182, -11.655], [-3.851, 4.144, -11.645], [-5.788, 2.652, -11.546], [-1.872, 2.724, -11.354], [-5.773, 1.346, -9.634], [-3.856, 5.425, -9.665], [-7.686, 5.43, -9.653], [-1.916, 1.324, -9.544], [-5.771, 2.736, -7.699], [-1.921, 2.737, -7.651], [-3.848, 4.094, -7.715], [-7.699, 4.087, -7.715], [-3.855, 0.001, -5.776], [-5.777, 1.363, -5.788], [0.01, -0.0, -5.778], [-1.923, 1.353, -5.764], [-1.927, 2.725, -3.854], [-3.854, 4.088, -3.854], [-5.781, 2.725, -3.854], [0.0, 4.088, -3.854], [0.0, 0.0, -1.927], [-1.927, 1.362, -1.927], [-3.854, 0.0, -1.927], [-5.781, 1.362, -1.927], [-5.781, 2.725, 0.0], [0.0, 4.088, 0.0], [-1.927, 2.725, 0.0], [-3.854, 4.088, 0.0], [-3.854, 0.0, 1.927], [-5.781, 1.362, 1.927], [0.0, 0.0, 1.927], [-1.927, 1.362, 1.927], [-1.927, 2.725, 3.854], [-3.854, 4.088, 3.854], [-5.781, 2.725, 3.854], [0.0, 4.088, 3.854], [0.004, 0.018, 5.739], [-1.93, 1.331, 5.752], [-3.847, -0.023, 5.79], [-5.767, 1.358, 5.826], [-0.064, 4.212, 7.675], [-3.838, 4.034, 7.737], [-5.927, 2.772, 7.704], [-1.876, 2.665, 7.662], [-2.646, 4.742, 9.659], [-6.761, 4.768, 10.072], [-6.65, 1.982, 9.971], [-1.437, 1.626, 9.945], [-4.194, 2.231, 11.12], [-4.465, 4.925, 11.359], [-2.094, 4.758, 12.321], [-2.007, 2.022, 12.418], [-7.254, 4.715, 12.528], [-7.175, 1.974, 12.707], [-5.022, 3.877, 13.746], [-3.825, 1.484, 14.564], [-7.629, 4.651, 14.986], [-2.668, 4.249, 14.989], [-1.095, 2.02, 15.007], [-4.759, 4.51, 16.659], [-6.704, 1.845, 16.54], [-1.914, 0.423, 17.122], [-1.832, 3.164, 17.352], [-4.26, 1.776, 17.42], [-7.224, 4.628, 17.656], [-3.349, 4.491, 19.278], [-0.331, 1.675, 19.162], [-5.787, 3.164, 19.393], [-5.654, 0.444, 19.628], [-2.88, 1.718, 19.829], [-0.872, 4.422, 20.255]]}, "structure_relaxed_in_r2scan": {"lattice_angstrom": [[0.0, 5.45, 0.0], [-7.707, 0.0, 0.0], [2.425, -2.893, 39.306]], "species": ["Si", "Si", "Sc", "Ga", "Sc", "P", "P", "Sc", "Ga", "P", "Sc", "Sc", "P", "P", "P", "Ga", "Ga", "P", "Ga", "Ga", "P", "Ga", "Ga", "P", "P", "Ga", "P", "Ga", "P", "Ga", "P", "Ga", "P", "Ga", "P", "Ga", "P", "Ga", "P", "Ga", "P", "Ga", "P", "Ga", "P", "Ga", "P", "Ga", "P", "Ga", "P", "Ga", "P", "P", "P", "Ga", "Ga", "Ga", "Sc", "P", "Ga", "Sc", "P", "Sc", "P", "P", "Sc", "Ga", "Sc", "Sc", "Si", "Si", "Sc", "Sc", "Sc", "Sc", "Si", "Si", "Si", "Si", "Sc", "Sc", "Sc", "Sc"], "cartesian_positions_angstrom": [[-1.238, 1.835, -17.394], [-7.162, 5.161, -17.615], [-2.163, 4.566, -17.321], [-4.831, 0.32, -17.162], [-6.265, 2.638, -16.93], [-0.083, 4.417, -15.497], [-3.874, 4.41, -15.429], [-3.511, 1.782, -15.357], [-0.196, 1.413, -14.958], [-5.748, 1.768, -13.863], [-5.786, 4.569, -13.76], [-1.962, 4.459, -13.673], [-1.939, 1.617, -13.414], [-7.683, 4.185, -11.656], [-3.865, 4.13, -11.646], [-5.8, 2.652, -11.58], [-1.875, 2.741, -11.365], [-5.773, 1.345, -9.645], [-3.858, 5.42, -9.687], [-7.686, 5.431, -9.669], [-1.919, 1.323, -9.555], [-5.771, 2.729, -7.72], [-1.922, 2.729, -7.67], [-3.848, 4.092, -7.72], [-7.699, 4.084, -7.719], [-3.855, -0.002, -5.786], [-5.776, 1.365, -5.788], [0.009, -0.003, -5.788], [-1.923, 1.354, -5.763], [-1.927, 2.725, -3.854], [-3.854, 4.088, -3.854], [-5.781, 2.725, -3.854], [0.0, 4.088, -3.854], [0.0, 0.0, -1.927], [-1.927, 1.362, -1.927], [-3.854, 0.0, -1.927], [-5.781, 1.362, -1.927], [-5.781, 2.725, 0.0], [0.0, 4.088, 0.0], [-1.927, 2.725, 0.0], [-3.854, 4.088, 0.0], [-3.854, 0.0, 1.927], [-5.781, 1.362, 1.927], [0.0, 0.0, 1.927], [-1.927, 1.362, 1.927], [-1.927, 2.725, 3.854], [-3.854, 4.088, 3.854], [-5.781, 2.725, 3.854], [0.0, 4.088, 3.854], [0.026, 0.028, 5.74], [-1.922, 1.319, 5.731], [-3.846, -0.031, 5.807], [-5.75, 1.372, 5.822], [-0.04, 4.205, 7.66], [-3.794, 4.054, 7.747], [-5.894, 2.782, 7.727], [-1.862, 2.672, 7.626], [-2.505, 4.814, 9.637], [-6.807, 4.739, 10.094], [-6.662, 1.961, 9.982], [-1.439, 1.782, 9.97], [-4.238, 2.175, 11.176], [-4.429, 4.885, 11.262], [-2.141, 4.693, 12.342], [-2.009, 1.968, 12.422], [-7.284, 4.692, 12.54], [-7.167, 1.957, 12.777], [-5.082, 3.878, 13.814], [-3.778, 1.539, 14.615], [-7.672, 4.646, 15.006], [-2.713, 4.3, 14.999], [-1.09, 2.014, 15.043], [-4.771, 4.519, 16.685], [-6.723, 1.86, 16.563], [-1.932, 0.435, 17.121], [-1.826, 3.172, 17.379], [-4.274, 1.792, 17.42], [-7.23, 4.667, 17.672], [-3.366, 4.458, 19.346], [-0.346, 1.654, 19.183], [-5.826, 3.164, 19.422], [-5.653, 0.449, 19.651], [-2.892, 1.707, 19.82], [-0.874, 4.417, 20.233]]}}], "notes_on_the_results": {"notes": ["in cell 1 the two interfaces together are rich in the semiconductor's anions, as the search could choose among a face's endings and add atoms; a real contact with fewer to draw on could have another barrier", "in its cell the two crystals have mixed, so the interface isn't abrupt: the barrier there is that of the mixed layer found, and not of the contact's own crystal and face, and the interface energy includes the heat of that reaction, as far as this thin cell and short search let it go", "the search could add or remove atoms at the chemical potentials given, as if from a reservoir, and the interface energy includes what that gained; had the two crystals been their only source, with pure elements left over, the same cells would give 0.39 J/m², or less if those elements reacted in turn"]}, "run_times": ["structure search with the learned potential PET-MAD (84 atoms): 616 s on 16 vCPUs (AMD EPYC).", "r²SCAN relaxation in our DFT code (84 atoms): 293 s on 16 vCPUs (Intel Xeon).", "r²SCAN single point in our DFT code (84 atoms): 257 s on 16 vCPUs (AMD EPYC)."]}